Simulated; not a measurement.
{"formula": "PtPb", "space_group": "P6_3/mmc", "property": "relaxed structure and ground state", "method": {"name": "PBE+D3", "program": "dft", "in_general": "The crystal is relaxed with density functional theory in a plane-wave PAW code, using PBE+D3, with spin. That is PBE, a GGA functional, with the D3(BJ) correction for dispersion forces. DFT starts from a learned potential's guess (PET-MAD or PET-OMat) where that lies near the starting structure, and from the starting structure too where the guess goes far. A few collinear magnetic orders are tried wherever a moment survives, and the relaxation keeps the starting symmetry unless such an order lowers it. All this is at 0 K, for perfectly ordered crystals, without zero-point energy, spin–orbit coupling or a Hubbard U."}, "structure": {"cell": {"a": 4.313, "c": 5.508}, "sites": [["Pt", "2a", 0, 0, 0], ["Pb", "2c", "1/3", "2/3", 0.25]], "relaxed_in": "PBE+D3", "starting_structure": "a calculated one from the Materials Project", "before_relaxation": {"space_group": "P6_3/mmc", "cell": {"a": 4.327, "c": 5.525}, "sites": [["Pt", "2a", 0, 0, 0], ["Pb", "2c", "1/3", "2/3", 0.25]]}}, "values": {"volume_Å3_per_atom": 22.18, "density_g_per_cm3": 15.06, "formation_energy_eV_per_atom": -0.176, "band_gap_eV": 0.0, "magnetic_order": "none"}, "notes_on_the_results": {"notes": ["Relaxed PtPb: space group P6_3/mmc, 4 atoms in the primitive cell, 22.18 Å³ per atom, 15.06 g/cm³", "Neighbours: Pt has 2 Pt at 2.75 Å and 6 Pb at 2.85 Å. Pb has 6 Pt at 2.85 Å. The shortest Pb–Pb distance is 3.71 Å.", "Formation energy: −0.176 eV per atom, from fcc Pt (space group Fm-3m) and fcc Pb (space group Fm-3m).", "Magnetism: no moments. No lower state came from starting with parallel spins.", "Band gap (PBE+D3): none, so it is a metal. The density of states at the Fermi level, averaged over about 0.1 eV, is 0.51 per eV per atom."]}, "run_times": {"this_calculation": ["PBE+D3 single point, 4 runs (4 atoms): from 3 s (448 k-points, light settings) to 4 s (448 k-points, spin-polarised, light settings) on 4 vCPUs (AMD EPYC), summing to 15 s.", "PBE+D3 relaxation, 2 runs (4 atoms, 5 steps): 9 s (567 k-points) and 13 s (3,072 k-points) on 4 vCPUs (AMD EPYC).", "PBE+D3 single point with band energies (4 atoms, 567 k-points, bands at 201 k-points): 7 s on 4 vCPUs (AMD EPYC).", "s-dftd3, D3 dispersion energies at several volumes (4 atoms): 1 s on 4 vCPUs (AMD EPYC).", "Together these used 3.0 vCPU-minutes."]}}